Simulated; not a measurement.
{"formula": "CoSe2", "space_group": "Pnnm", "property": "phonon-limited electrical resistivity", "method": {"name": "An attempt at harmonic phonons and their coupling to each spin's electrons by linear response in PBEsol, without spin–orbit coupling, and then at the Boltzmann equation with the spins held as they came out, whose result our own script scales to the converged plasma energies", "program": "dft"}, "notes": ["Magnons and disorder of the spins are left out. They add to the resistivity and mix the two spins' currents, the more so the nearer the ordering temperature is, which isn't calculated here.", "These numbers are for spins that are held in order, which can itself make directions differ. If the real crystal orders only below 300 K, or not at all, then at 300 K its current isn't polarised, and any disordered moments may scatter more than the phonons do.", "It's in PBEsol since we don't run r²SCAN's linear response on magnets.", "The remaining notes are on the crystal's structure and ground state.", "Without a U, r²SCAN can turn an insulating sulfide or selenide with moments into a metal, as r²SCAN did GaV₄S₈ in our tests, though most such metals had no gap in HSE06 either.", "r²SCAN can give a metal moments that are too large, or that the real one lacks, and can choose the wrong order."], "caution": "Some of these results are doubtful; see the notes after them.", "values": {"resistivity_300K_microohm_cm": null}, "structure": {"cell": {"a": 4.859, "b": 5.875, "c": 3.659}, "sites": [["Co", "2a", 0, 0, 0], ["Se", "4g", 0.2055, 0.3749, 0]], "relaxed_in": "r²SCAN", "starting_structure": "a calculated one from the Materials Project"}, "ground_state": {"method": "r²SCAN", "program": "dft", "energy_above_hull_meV_per_atom": 0, "magnetic_order": "ferromagnetic"}, "notes_on_the_results": {"notes": ["No value is given. PBEsol loses or turns 82% of its moments, so the response would be of another state than the ground state's. Either state may be the real one.", "Its moments change by 100% with the smearing and k-points of the linear response, so they are too fragile for it. The run's numbers follow all the same. They may be far off.", "The DFT code relaxed the crystal again in PBEsol, starting from the ground state's magnetic order, where its volume is 5.6% smaller. The moments within its atoms' spheres are 82% below the ground state's, and its net moment is 0.23 μB per formula unit, against the ground state's 1.00. Linear response gave its harmonic phonons and their coupling to each spin's electrons, on a mesh that stands for a supercell 11 Å wide.", "With the spins held as they came out, the Boltzmann equation gives a perfect crystal 30.6 μΩ cm from phonons at 300 K, as the inverse of its mean conductivity. It is 26.9 along a, 27.2 along b and 41.4 along c. The mean free path, weighted by the current, is 4.03 nm.", "Carriers, in PBEsol: those of each spin have a plasma energy of 2.87 eV and 0.44 states per eV per atom, with λ = 0.43 and λ_tr = 0.45. λ_tr counts each collision by how much it turns the current.", "The two spins conduct alike along every direction, so the current isn't polarised.", "By Drude's formula, the resistivity is scaled from the plasma energies on the Fermi surface's mesh to the converged ones. On half as many points along each axis of that mesh, it differs by up to 1%. For any spin that carries much of the current, the full mesh's density of states is within 3% of the converged one. The phonons' own mesh wasn't refined. At q = (0, 0, 0.5), q = (0, 0.5, 0), q = (0.5, 0, 0), q = (0.5, 0, 0.5), q = (0.5, 0.5, 0) and q = (0.5, 0.5, 0.5) in the reciprocal axes of the cell that is given, where a distortion would double the primitive cell, the phonons are merely interpolated, so an instability there could be missed."], "on_the_method": {"known_error": "It leaves out magnons and disorder of the spins, and in our tests it gave 0.24 to 0.79 times the measured resistivities of seven magnets that are ordered at 300 K, and Fe's current a polarisation of 21%, against 77% measured in a film (arXiv:2412.20531). Those runs had passed the checks that this one failed."}}, "run_times": {"this_property": ["PBEsol single point, 3 runs (6 atoms): from 10 s (90 k-points, spin-polarised) to 30 s (840 k-points, spin-polarised) on 4 vCPUs (Intel Xeon), summing to 58 s.", "PBEsol relaxation (6 atoms, 360 k-points, spin-polarised, 7 steps): 11 s on 16 vCPUs (Intel Xeon).", "PBEsol DFPT electron–phonon coupling with its ground state and Boltzmann resistivity (6 atoms, 486 k-points, 18-point q-mesh, 9,216-point fine k- and q-mesh, spin-polarised): 33 min on 60 vCPUs (Intel Xeon).", "Together these used 33 vCPU-hours."]}}